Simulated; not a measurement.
{"formula": "NaDySe2", "space_group": "R-3m", "property": "electronic permittivity and Born charges", "method": {"name": "HSE06 perturbation theory, with the ions held, on the structure from r²SCAN+rVV10", "program": "our DFT code", "known_error": "In our tests of HSE06 on 19 crystals without moments, the electronic permittivity was typically 2% from the measured one, and at worst 35% too low, but no tested crystal had 4f in the core."}, "notes": ["The indices and the reflectance, at normal incidence, hold well below the gap and above the vibrations, and the polarisability is by Clausius and Mossotti's relation. A single permittivity is a mean over directions, and the single index and the reflectance follow from the mean electronic permittivity. The principal indices are listed lowest first, and the birefringence is their spread.", "Tensors have x along a and y in the plane of a and b, and a Born tensor is that of the atom at its site's listed position, with a row for each direction of the field.", "The structure's stability wasn't tested in HSE06.", "The remaining notes are on the crystal's structure and ground state.", "Dy is calculated as trivalent, with its 4f electrons held in the core, so their moment and levels are left out. Its PAW file is pslibrary's, regenerated with an added f projector that was set by agreement with VASP.", "The gap in r²SCAN+rVV10 is usually too narrow, but the 4f levels that are left out, above all Pr's and Tb's, can really lie inside a wide gap, and make the real one narrower still."], "values": {"electronic_permittivity": 5.37, "refractive_index": 2.32, "principal_refractive_indices": [2.132, 2.405, 2.405], "birefringence": 0.273, "reflectance_below_the_gap": 0.158, "electronic_polarisability_Å3_per_formula_unit": 14.2, "electronic_permittivity_tensor": [[5.79, 0, 0], [0, 5.79, 0], [0, 0, 4.55]], "born_charges_e": [{"site": "Na", "mean": 1.29, "tensor": [[1.1, 0, 0], [0, 1.1, 0], [0, 0, 1.67]]}, {"site": "Dy", "mean": 3.48, "tensor": [[4.22, 0, 0], [0, 4.22, 0], [0, 0, 1.99]]}, {"site": "Se", "mean": -2.38, "tensor": [[-2.66, 0, 0], [0, -2.66, 0], [0, 0, -1.83]]}]}, "structure": {"cell": {"a": 4.103, "c": 20.584}, "sites": [["Na", "3a", 0, 0, 0], ["Dy", "3b", 0, 0, 0.5], ["Se", "6c", 0, 0, 0.2442]], "relaxed_in": "r²SCAN+rVV10", "starting_structure": "a calculated one from the Materials Project"}, "ground_state": {"method": "r²SCAN+rVV10", "program": "our DFT code", "energy_above_hull_meV_per_atom": 0, "magnetic_order_without_4f_moments": "none"}, "notes_on_the_results": {"notes": ["The field's first k-mesh was too coarse, so HSE06's response is from a finer one."]}, "run_times": {"this_property": ["Our DFT code, HSE06 single point (4 atoms, 36 k-points): 11 s on 16 vCPUs (AMD EPYC).", "Our DFT code, HSE06 DFPT permittivity and Born charges with their ground state (4 atoms, 36 k-points): 66 s on 16 vCPUs (AMD EPYC).", "Our DFT code, HSE06 DFPT permittivity and Born charges with their ground state (4 atoms, 108 k-points, 864-point k-mesh for the field's response in a reduced basis, 1,176-point k-mesh for the sum of the electric susceptibility, 3×3×3 k-mesh for the exact exchange in that response): 7.3 min on 32 vCPUs (Intel Xeon).", "Together these used 4.2 vCPU-hours."]}}